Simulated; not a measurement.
{"title": "Ligand's removal by adsorbed hydrogen, on bare Co(0001): first HCl dissociates at a bond to H; and in this step the two parts join again and leave", "sort": "ligand's removal by adsorbed hydrogen", "process": "Steps of this sort occur in the reducing step of a metal's deposition. These molecules and this surface are one of many combinations that were calculated for comparison, and need not be a working process.", "equation": "Cl* + H* → HCl", "notation": "A star marks what is bound to the surface.", "surface": "bare Co(0001), carrying the product of HCl → Cl* + H*", "molecules": ["HCl, hydrogen chloride"], "series": [{"series": "on several surfaces: first HCl dissociates at a bond to H; and in this step the two parts join again and leave", "what_changes": "the surface", "here": "bare Co(0001)"}, {"series": "on bare Co(0001): first HL dissociates at a bond to H; and in this step the two parts join again and leave", "what_changes": "the ligand L", "here": "Cl"}], "method": {"slab": "The slab was cut from the bulk crystal, with 4 atomic layers. The lowest 2 are held at the bulk's places. The cell has r²SCAN+rVV10's own lattice constants. For this record DFT relaxed all but the 32 held atoms of the slab's 66 (Co₆₄HCl), in a periodic cell of 9.85 by 9.85 Å at 120° (0.84 nm²) that is 22.5 Å high.", "dft": "Plane-wave PAW DFT in our DFT code, with a cutoff of 510 eV (around which the plane waves fade out), a 3×3 mesh of k-points shifted from Γ by 0.5 and 0.5 of a step, Gaussian smearing of 0.2 eV and a dipole correction. Each gas is one molecule in a box, at the same cutoff. Structures were converged on r²SCAN+rVV10's own forces, to 0.03 eV/Å unless a doubt says otherwise, by our optimiser, in which a learned potential only chooses the next point. Each energy is then a single point with a search for lower electronic states, magnetic ones included. That search keeps the metal's magnetic order.", "search": "Paths were searched with the potential PET-OMat (PET-OMat-S 1.0, learned from PBE with spin), with D3(BJ) added. From 1 choice of reacting atoms it relaxed 160 poses with the bonds half made, tried to climb from 1 of them to saddles, and drove the bonds from 20 other starts, and found 20 paths, repeats included. A second learned potential made 118 further searches for saddles. The path that is given began as the second potential's proposal. 3 of the lowest paths were then tried in DFT. The record gives one that runs downhill from the gas if there is one, and otherwise the lowest, preferring those without side reactions. Each saddle has a negative curvature in DFT, and was followed down on both sides. A lower path, or another reaction altogether, may exist.", "zero_point_terms": "They are harmonic, from the vibrations of 7 atoms at and around the reacting bonds, with all the others held. Each is for r²SCAN+rVV10's own states, and needn't suit a method whose value is between others.", "warnings": "The optimiser's points go through the program's interface for dynamics, which can warn of a trajectory's energy whenever the search jumps to an unrelated structure. A real change of electronic state at a given structure shows against its single point, and is then listed as a doubt."}, "known_errors": ["Too few measurements were found to check this sort of step. Against the barrier to H₂'s desorption from Cu(111), derived from experiments, r²SCAN+rVV10 was 0.10 eV too high (11% of its size). On the same structures the error was 0.01 eV (1%) in rev-vdW-DF2, 0.01 eV (1%) in RPBE.", "In 97 random steps of this kind, searched with one potential, a second search with twice the tries found a path more than 0.1 eV lower, or one with no barrier, in 16, where barriers averaged 0.9 eV. Three slower ones hadn't ended, and neither search can find a mechanism that wasn't among its routes.", "On our structures, mostly of non-metals, VASP's single points repeated 133 of r²SCAN+rVV10's barriers to 0.008 eV on average (1% of their mean size), and 159 reaction energies to 0.012 eV (1%). A finer k-mesh moved such values by under 0.01 eV on average (under 1%), and by 0.17 eV at most.", "Energies are electronic ones, extrapolated to no smearing, with no zero-point, thermal or entropy terms and no spin–orbit coupling. They hold for this slab and coverage, and the slab's size wasn't varied for this case."], "reacting_bonds": {"site_and_mechanism": "from neighbouring sites", "bonds_to_form": ["H66–Cl65"], "bonds_free_to_break_or_stay": ["H66–Co52", "H66–Co63", "H66–Co64", "Cl65–Co52", "Cl65–Co53", "Cl65–Co56"]}, "outcome": "One saddle was found on the path. The path's largest rise is from the surface before the step to the products apart.", "values": [{"quantity": "barrier", "definition": "The energy of the saddle less that of the surface before the step. The path itself starts 0.06 eV above the latter, and no barrier between those two was calculated.", "eV": {"r²SCAN+rVV10": 2.03, "rev-vdW-DF2": 1.77, "RPBE": 1.48}, "agreement": "The slab's 2 methods with dispersion span 0.26 eV, or 13% of r²SCAN+rVV10's value.", "zero_point_term_to_add_eV": {"r²SCAN+rVV10": -0.03}}, {"quantity": "reverse barrier", "definition": "The energy of the saddle less that of the path's end.", "eV": {"r²SCAN+rVV10": 0.01, "rev-vdW-DF2": 0.0, "RPBE": -0.03}, "agreement": "The slab's 2 methods with dispersion span 0.01 eV.", "zero_point_term_to_add_eV": {"r²SCAN+rVV10": -0.03}}, {"quantity": "largest rise", "definition": "Each method's own largest rise from one state to a later one, between the reactants and the products, among the states that it calculated. In r²SCAN+rVV10 it's from the surface before the step to the products apart.", "eV": {"r²SCAN+rVV10": 2.3, "rev-vdW-DF2": 1.98, "RPBE": 1.51}, "agreement": "The slab's 2 methods with dispersion span 0.32 eV, or 14% of r²SCAN+rVV10's value.", "zero_point_term_to_add_eV": {"r²SCAN+rVV10": -0.03}}, {"quantity": "reaction energy", "definition": "The energy of the products apart less that of the surface before the step. It's negative where the step releases energy. The surface after was relaxed from this path's end, and may not be in its lowest form.", "eV": {"r²SCAN+rVV10": 2.3, "rev-vdW-DF2": 1.98, "RPBE": 1.32}, "zero_point_term_to_add_eV": {"r²SCAN+rVV10": -0.03}}, {"quantity": "reaction energy before anything leaves", "definition": "The energy of the path's end less that of the surface before the step.", "eV": {"r²SCAN+rVV10": 2.02, "rev-vdW-DF2": 1.77, "RPBE": 1.51}, "zero_point_term_to_add_eV": {"r²SCAN+rVV10": -0.01}}, {"quantity": "desorption energy of what leaves", "definition": "The energy of the products apart less that of the path's end. It includes the surface's relaxation afterwards, and no barrier to it was searched for.", "eV": {"r²SCAN+rVV10": 0.28, "rev-vdW-DF2": 0.22, "RPBE": -0.19}, "zero_point_term_to_add_eV": {"r²SCAN+rVV10": -0.03}}], "rate_constants": {"about": "log₁₀ of rates in s⁻¹ over one saddle at one site, by harmonic transition-state theory. Each takes its method's energies, and r²SCAN+rVV10's quantum vibrations of the atoms that the zero-point terms cover, with those under 50 cm⁻¹ raised to that. The spread is that of the methods with dispersion. It isn't the whole error, since tunnelling, other paths, anharmonic motion and the other atoms' entropy are left out. None is given where a barrier is too low for the theory, or from a molecule that the method binds by under 3kT. They haven't been checked against measurements, and aren't rates of growth or etching.", "tables": [{"of": "From the surface before the step over the saddle. The products lie above this saddle, so the whole step can be far slower.", "rates": [{"celsius": 100, "log10_per_second": {"r²SCAN+rVV10": -12.7, "rev-vdW-DF2": -9.2, "RPBE": -5.4}, "spread_in_decades": 3.5}, {"celsius": 200, "log10_per_second": {"r²SCAN+rVV10": -6.8, "rev-vdW-DF2": -4.1, "RPBE": -1.0}, "spread_in_decades": 2.7}, {"celsius": 300, "log10_per_second": {"r²SCAN+rVV10": -3.0, "rev-vdW-DF2": -0.7, "RPBE": 1.8}, "spread_in_decades": 2.3}, {"celsius": 400, "log10_per_second": {"r²SCAN+rVV10": -0.3, "rev-vdW-DF2": 1.7, "RPBE": 3.8}, "spread_in_decades": 2.0}]}]}, "notes": ["A separate search over sites and conformers found no product of this equation alone that lies more than 0.05 eV below this path's."], "states": {"about": "All of these are r²SCAN+rVV10's, unless a key names another method. An atom's number is its place in the cell, and a bonded neighbour is any atom within about 1.3 times the sum of the covalent radii, which at a saddle can be a mere contact. Energies count from the surface before the step, with any arriving gas far away. An imaginary wavenumber is from DFT's curvature along a direction that the optimiser's model gave, so its size is a lower limit. Stiff vibrations are the harmonic ones above 1300 cm⁻¹, of the atoms around the reacting bonds alone. Atoms' moments are Hirshfeld's. Where a molecule has no bound empty level, its LUMO is a state of its box. A d band's centre is taken from 10 eV below the Fermi level to 5 eV above. The dipole is the whole cell's, and is positive where its positive end is on top.", "in_order": [{"state": "the surface before the step", "is": "a minimum", "energy_eV": 0.0, "lengths_Å": {"H66–Cl65": 3.16, "H66–Co52": 1.74, "H66–Co63": 1.73, "H66–Co64": 1.73, "Cl65–Co52": 2.38, "Cl65–Co53": 2.32, "Cl65–Co56": 2.32}, "bonded_neighbours_Å": {"Co52": "H66 1.74, Cl65 2.38, 9 Co at 2.44 to 2.54", "Co53": "Cl65 2.32, 9 Co at 2.43 to 2.54", "Co56": "Cl65 2.32, 9 Co at 2.43 to 2.54", "Co63": "H66 1.73, 9 Co at 2.41 to 2.48", "Co64": "H66 1.73, 9 Co at 2.40 to 2.48", "Cl65": "Co56 2.32, Co53 2.32, Co52 2.38", "H66": "Co63 1.73, Co64 1.73, Co52 1.74"}, "bader_charges_e": {"Co52": 0.21, "Co53": 0.13, "Co56": 0.13, "Co63": 0.07, "Co64": 0.07, "Cl65": -0.56, "H66": -0.34}, "moments_muB": {"cell": 114.9, "Co52": 1.75, "Co53": 1.78, "Co56": 1.79, "Co63": 1.73, "Co64": 1.74, "Cl65": 0.1, "H66": -0.01}, "work_function_eV": 5.07, "d_band_centres_from_the_fermi_level_eV": {"Co52": -1.82, "Co53": -1.81, "Co56": -1.81, "Co63": -1.82, "Co64": -1.82}, "cell's_moment_by_method_muB": {"r²SCAN+rVV10": 114.9, "rev-vdW-DF2": 106.4, "RPBE": 107.4}, "dipole_e_Å": 0.04}, {"state": "the path's start", "is": "a minimum", "energy_eV": 0.06, "lengths_Å": {"H66–Cl65": 3.17, "H66–Co52": 1.76, "H66–Co63": 1.75, "H66–Co64": 3.11, "Cl65–Co52": 2.38, "Cl65–Co53": 2.32, "Cl65–Co56": 3.54}, "other_bonds_since_the_reactants": "Co49–Cl65 and Co51–H66 formed"}, {"state": "the saddle", "is": "a saddle", "energy_eV": 2.03, "lengths_Å": {"H66–Cl65": 1.3, "H66–Co52": 2.61, "H66–Co63": 2.81, "H66–Co64": 3.64, "Cl65–Co52": 2.81, "Cl65–Co53": 3.84, "Cl65–Co56": 3.8}, "angles_deg": {"Co52–H66–Cl65": 85, "Co63–H66–Cl65": 129, "Co64–H66–Cl65": 87, "Co52–Cl65–H66": 68, "Co53–Cl65–H66": 103, "Co56–Cl65–H66": 73}, "imaginary_wavenumber_per_cm": 204, "stiff_vibrations_per_cm": [2647], "bonded_neighbours_Å": {"Co52": "9 Co at 2.43 to 2.48", "Co53": "9 Co at 2.38 to 2.48", "Co56": "9 Co at 2.38 to 2.48", "Co63": "9 Co at 2.38 to 2.48", "Co64": "9 Co at 2.38 to 2.48", "Cl65": "H66 1.30", "H66": "Cl65 1.30"}, "bader_charges_e": {"Co52": 0.05, "Co53": -0.01, "Co56": -0.01, "Co63": -0.05, "Co64": -0.01, "Cl65": -0.32, "H66": 0.3}, "moments_muB": {"cell": 114.56, "Co52": 1.8, "Co53": 1.81, "Co56": 1.81, "Co63": 1.79, "Co64": 1.81, "Cl65": -0.02, "H66": -0.01}, "work_function_eV": 4.94, "dipole_e_Å": 0.11}, {"state": "the path's end", "is": "a minimum", "energy_eV": 2.02, "lengths_Å": {"H66–Cl65": 1.29, "H66–Co52": 3.03, "H66–Co63": 3.16, "H66–Co64": 3.97, "Cl65–Co52": 2.65, "Cl65–Co53": 3.75, "Cl65–Co56": 3.71}, "stiff_vibrations_per_cm": [2834], "bonded_neighbours_Å": {"Co52": "9 Co at 2.45 to 2.48, Cl65 2.65", "Co53": "9 Co at 2.38 to 2.48", "Co56": "9 Co at 2.38 to 2.48", "Co63": "9 Co at 2.37 to 2.48", "Co64": "9 Co at 2.38 to 2.48", "Cl65": "H66 1.29, Co52 2.65", "H66": "Cl65 1.29"}, "bader_charges_e": {"Co52": 0.07, "Co53": -0.03, "Co56": -0.01, "Co63": -0.04, "Co64": -0.01, "Cl65": -0.3, "H66": 0.32}, "moments_muB": {"cell": 114.57, "Co52": 1.78, "Co53": 1.81, "Co56": 1.81, "Co63": 1.8, "Co64": 1.81, "Cl65": -0.01, "H66": -0.01}, "work_function_eV": 4.64, "dipole_e_Å": 0.24}, {"state": "the surface after the step", "is": "a minimum", "bonded_neighbours_Å": {"Co52": "9 Co at 2.39 to 2.46", "Co53": "9 Co at 2.39 to 2.46", "Co56": "9 Co at 2.39 to 2.46", "Co63": "9 Co at 2.39 to 2.46", "Co64": "9 Co at 2.39 to 2.46"}, "bader_charges_e": {"Co52": -0.02, "Co53": -0.02, "Co56": -0.02, "Co63": -0.02, "Co64": -0.02}, "moments_muB": {"cell": 114.57, "Co52": 1.8, "Co53": 1.8, "Co56": 1.8, "Co63": 1.8, "Co64": 1.8}, "work_function_eV": 5.11, "cell's_moment_by_method_muB": {"r²SCAN+rVV10": 114.6, "rev-vdW-DF2": 106.6, "RPBE": 107.5}, "dipole_e_Å": 0.02}, {"state": "the leaving gas", "is": "a molecule of HCl", "lengths_Å": {"H66–Cl65": 1.28}, "stiff_vibrations_per_cm": [2973], "bonded_neighbours_Å": {"Cl65": "H66 1.28", "H66": "Cl65 1.28"}, "bader_charges_e": {"Cl65": -0.29, "H66": 0.29}, "homo_lumo_gap_eV": {"r²SCAN+rVV10": 7.77}}]}, "structures": {"about": "Positions in Å of the reacting groups and the atoms that hold them, with the vacuum along +z. The slab is periodic in its plane, so two bonded atoms may be printed a cell apart. The minima and saddles are r²SCAN+rVV10's.", "the path's start": "Co49 -3.72 9.25 12.06; Co51 -1.23 4.98 12.01; Co52 -2.47 7.11 12.12; Co53 -1.22 9.25 12.06; Co56 0.04 7.10 11.98; Co63 -3.70 4.98 12.01; Co64 -4.97 7.10 11.98; Cl65 -2.47 8.66 13.92; H66 -2.46 5.61 13.07", "the saddle": "Co49 -3.71 9.26 11.98; Co51 -1.23 4.97 11.97; Co52 -2.47 7.12 12.06; Co53 -1.23 9.26 11.98; Co56 0.01 7.11 11.98; Co63 -3.70 4.97 11.97; Co64 -4.94 7.11 11.98; Cl65 -2.46 7.04 14.86; H66 -2.47 5.85 14.34", "the path's end": "Co49 -3.70 9.26 11.98; Co51 -1.23 4.96 11.97; Co52 -2.47 7.11 12.08; Co53 -1.23 9.26 11.98; Co56 0.01 7.11 11.98; Co63 -3.70 4.96 11.97; Co64 -4.94 7.11 11.98; Cl65 -2.48 7.03 14.73; H66 -2.49 5.74 14.78"}, "run_times": ["search for the lowest product with the learned potential PET-OMat and D3(BJ), 2 runs (66 atoms): 63 to 141 s each on 16 vCPUs (AMD EPYC).", "first guesses at the step's saddles with the learned potential PET-OMat and D3(BJ), 2 runs (66 atoms): 74 to 102 s each on 16 vCPUs (AMD EPYC, Intel Xeon).", "relaxations with a learned potential, and not DFT, 2 runs (64 to 66 atoms): 6 to 16 s each on one shared H100.", "checks of the proposed structures with the learned potential PET-OMat and D3(BJ), 3 runs (66 atoms): 13 to 26 s each on 8 vCPUs (AMD EPYC).", "r²SCAN+rVV10 relaxation in our DFT code, with the learned potential PET-OMat choosing the steps, 9 runs (64 to 66 atoms): 290 to 726 s each on 16 vCPUs (AMD EPYC, Intel Xeon).", "r²SCAN+rVV10 single point in our DFT code, with a search for lower electronic states, 12 runs (64 to 66 atoms): 307 to 951 s each on 16 vCPUs (AMD EPYC, Intel Xeon).", "r²SCAN+rVV10 relaxation of a molecule in our DFT code, with the learned potential PET-MAD choosing the steps, 2 runs (2 atoms): 10 to 30 s each on 8 vCPUs (AMD EPYC, Intel Xeon).", "r²SCAN+rVV10 single point of a molecule in our DFT code, with a search for lower electronic states, 2 runs (2 atoms): 14 to 47 s each on 8 vCPUs (AMD EPYC, Intel Xeon).", "search for the step's paths with the learned potential PET-OMat and D3(BJ) (66 atoms): 233 s on 16 vCPUs (AMD EPYC).", "searches for saddles and their ends with a learned potential, and not DFT, 3 runs (66 atoms): 4 to 59 s each on one shared H100.", "turning groups about their bonds, with no energies: 3 s on 4 vCPUs (AMD EPYC).", "r²SCAN+rVV10 search for saddles and their ends in our DFT code, with the learned potential PET-OMat choosing the steps (66 atoms): 5,623 s on 16 vCPUs (Intel Xeon).", "rev-vdW-DF2 single point of a molecule in our DFT code, with a search for lower electronic states (2 atoms): 31 s on 8 vCPUs (Intel Xeon).", "RPBE single point of a molecule in our DFT code, with a search for lower electronic states (2 atoms): 16 s on 8 vCPUs (Intel Xeon).", "rev-vdW-DF2 single point in our DFT code, with a search for lower electronic states (66 atoms): 181 s on 16 vCPUs (Intel Xeon).", "RPBE single point in our DFT code, with a search for lower electronic states (66 atoms): 935 s on 16 vCPUs (Intel Xeon).", "rev-vdW-DF2 single points on 3 structures in our DFT code, with a search for lower electronic states (66 atoms): 759 s on 16 vCPUs (Intel Xeon 6975P-C).", "RPBE single points on 3 structures in our DFT code, with a search for lower electronic states (66 atoms): 398 s on 16 vCPUs (AMD EPYC).", "r²SCAN+rVV10 force constants by finite differences in our DFT code, 4 runs (64 to 66 atoms): 1,448 to 1,842 s each on 16 vCPUs (AMD EPYC, Intel Xeon).", "r²SCAN+rVV10 force constants by finite differences in our DFT code (2 atoms): 53 s on 8 vCPUs (Intel Xeon)."]}